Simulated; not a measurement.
{"step": "TiBr2* + H* → TiBr* + HBr*", "face": "TiSi(210)", "about": "Part of a network of reactions for the thermal atomic layer deposition of TiSi on itself. The slab was cut from the crystal at rev-vdW-DF2's lattice (a = 6.520, b = 3.632, c = 4.994 Å), and is 8.2 Å thick, with its lowest 56% of atoms held and Si outermost. In rev-vdW-DF2 it had the lowest surface energy of 38 endings of 9 low-index faces that aren't polar, each in its smallest cell, at chemical potentials midway between those of the film's equilibria with its two neighbouring solids. In rev-vdW-DF2's tests of this slab with Cl, CO and an adatom, a finer k-mesh than the energies' moved an energy of adsorption by up to 0.005 eV (0.3%), a wider cell (where the site was the same) by 0.006 eV (0.4%), and more held layers by 0.03 eV (1.6%), where the percentages are of those energies' mean size.", "method": "Plane-wave PAW DFT in our DFT code. rev-vdW-DF2 made the structures and vibrations, from starts that learned potentials proposed, and r²SCAN+rVV10, optB88-vdW and RPBE are single points on those structures. optB88-vdW is close kin to rev-vdW-DF2, so their agreement shows little, and RPBE has no dispersion, so it binds large fragments too weakly. A star marks what is adsorbed. Each fragment is alone in its cell on a clean face, where a film that grows is crowded and rough. Energies are electronic, with no zero-point energy unless they say so. The slab is Ti32Si32, with its lowest 36 atoms held, in a cell of 0.97 nm² by 25 Å, with a dipole correction. Its k-mesh is 2×2 shifted for structures and 3×3 shifted for energies, which are extrapolated from a Gaussian smearing of 0.2 eV. Each energy had a search for lower electronic states. rev-vdW-DF2's also tested for a magnet, and the other methods have spin only where it found one. Wavenumbers are with the slab held still, so by the reduced mass the stretch of a bond to one of its atoms is too low, by up to about half where that atom is much the lighter. Reactants and products are each at their lowest found, and apart, from runs that aren't among those timed here. Atoms count as bonded within 1.22 times the sum of their covalent radii plus 0.1 Å, and hollows of different stacking aren't told apart.", "search": "The learned potential PET-MAD began 36 scans and 80 guesses with the bonds half made, and refined the lowest, which it also tried at 24 other places. Another learned potential climbed from 32 copies of the lowest tops. DFT tried 1 of the lowest paths, and a lower one may exist. Moves between sites and conformers are taken to be faster than the step. One calculator jumped between all these structures, which is the likely cause of any warning on its trajectory's energy.", "known_errors": ["Against 15 barriers of small molecules on Ru, Rh, Ir and NiAl, derived from measurements (three are those of functionals that match molecular beams, one of them RPBE), the mean absolute error was 0.41 eV (46% of the mean size) in rev-vdW-DF2, 0.50 (55%) in r²SCAN+rVV10, 0.35 (39%) in optB88-vdW and 0.16 (18%) in RPBE. On average rev-vdW-DF2 put the 7 from the gas 0.56 eV (77%) too low, the 5 splittings on the surface 0.29 eV (31%) too low and the 3 recombinations 0.28 eV (22%) too high. In rev-vdW-DF2, 29 differences between them of over 0.2 eV (0.87 on average) were 58% off, and 86% had the right sign. So rev-vdW-DF2 missed our pass mark (0.2 eV and 25%, with differences under 50% off and 85% right in sign). RPBE met it. Trends between faces are barely tested. No measured case had a halogen, a precursor or a large ligand, or was on Mo or a silicide.", "In all 26 whole reactions that were checked against tabulated enthalpies (of metal halides, carbonyls and RuO₄), all four methods put the way from the gaseous precursor to the film too far uphill, by a mean 1.6 to 1.9 eV a molecule (47% to 57% of the mean size). Their spread doesn't show this error, and how it's shared among the steps is unknown.", "A random 162 steps were searched again on PET-MAD alone, about three times as hard and from another seed. In rev-vdW-DF2 its top was over 0.1 eV lower (about 14% of a typical barrier) in 24, and that much higher in 11. Only 10 of the lower ones were converged saddles that lead to the products, and those were at most 0.5 eV lower.", "As a test of the program alone, VASP made r²SCAN+rVV10 single points on the same structures for 1099 steps of smaller fragments without spin. Its barriers differed from our DFT code's by a mean 0.004 eV (0.6% of their mean size), and by at most 0.03."], "outcome": "The top is a saddle that was converged on DFT's forces, with a negative curvature along its mode. DFT relaxations from its two sides gave the structures before and after it. Those could stop at 0.05 eV/Å, so either may be a shelf and no true minimum. The saddle's mode hardly changes the reacting Ti–Br or Br–H distance, so it's mainly another motion, such as a turn, a slide or an approach to the slab.", "top_above_the_reactants_eV": {"rev-vdW-DF2": 2.6, "r²SCAN+rVV10": 2.53, "optB88-vdW": 2.57, "RPBE": 2.38, "range": "0.22 eV, 9% of their mean size (0.07 eV without RPBE)"}, "reaction_energy_eV": {"rev-vdW-DF2": 2.33, "r²SCAN+rVV10": 2.27, "optB88-vdW": 2.33, "RPBE": 2.12, "range": "0.21 eV, 9% of their mean size (0.06 eV without RPBE)", "signs": "agree"}, "rates": {"about": "By transition-state theory, at kT/h over the highest in free energy of the top and the two sides, with no tunnelling, diffusion or count of equivalent paths. Where two fragments meet, a constant is per site, and is to be multiplied by both coverages. The adsorbate's atoms vibrate harmonically on a rigid slab, with imaginary modes and those under 50 cm⁻¹ raised to that, which understates the entropy of what is loosely bound.", "°C": [200, 300, 400], "forward": {"rev-vdW-DF2_zero_point_change_to_the_top_eV": -0.04, "rev-vdW-DF2_prefactor_over_the_top_at_300_°C_per_s": "1.8e+14", "log10_rate_constant_per_s": {"rev-vdW-DF2": [-13.1, -8.2, -4.8], "r²SCAN+rVV10": [-12.4, -7.6, -4.3], "optB88-vdW": [-12.8, -8.0, -4.6], "RPBE": [-10.8, -6.3, -3.2], "range": [2.3, 1.9, 1.6], "range_without_RPBE": [0.7, 0.6, 0.5]}}, "backward": {"rev-vdW-DF2_zero_point_change_to_the_top_eV": -0.04, "rev-vdW-DF2_prefactor_over_the_top_at_300_°C_per_s": "1.4e+13", "log10_rate_constant_per_s": {"rev-vdW-DF2": [10.7, 11.2, 11.5], "r²SCAN+rVV10": [10.7, 11.2, 11.5], "optB88-vdW": [10.9, 11.3, 11.6], "RPBE": [10.7, 11.1, 11.5], "range": [0.2, 0.2, 0.1], "range_without_RPBE": [0.2, 0.1, 0.1]}}}, "in_rev-vdW-DF2": {"apart": {"TiBr2*": "Ti to 2 Si and 3 Ti; Br to 1 Ti (×2)", "H*": "H to 1 Si and 2 Ti", "TiBr*": "Ti to 2 Si and 3 Ti; Br to 1 Ti", "HBr*": "Br to 1 Ti"}, "along_the_path": {"before": {"eV_against_the_top_on_the_structures_mesh": -2.46, "parting_Ti1–Br2_Å": 2.46, "forming_Br2–H4_Å": 2.87, "bonded": "Ti to 2 Si and 3 Ti; Br to 1 Ti (×2); H to 1 Si and 2 Ti"}, "top": {"eV_against_the_top_on_the_structures_mesh": 0.0, "parting_Ti1–Br2_Å": 4.88, "forming_Br2–H4_Å": 1.46, "bonded": "Ti to 3 Si and 2 Ti; Br to 1 Ti (×2)"}, "after": {"eV_against_the_top_on_the_structures_mesh": -0.03, "parting_Ti1–Br2_Å": 4.8, "forming_Br2–H4_Å": 1.45, "bonded": "Ti to 3 Si and 2 Ti; Br to 1 Ti (×2)"}}, "at_the_top": {"bonds_to_the_slab_Å": {"Ti1–Ti(s)": [2.48, 2.84], "Ti1–Si(s)": [2.67, 2.78, 2.81], "Br2–Ti(s)": [2.96], "Br3–Ti(s)": [2.75]}, "own_bonds_Å": {"Ti1–Br3": 2.51, "Br2–H4": 1.46}, "bader_charge_e": 0.31, "bader_charges_e": {"Ti1": 0.99, "Br2": -0.19, "Br3": -0.64, "H4": 0.16}, "work_function_eV": {"clean": 4.59, "with_it": 4.19}, "d_band_centre_of_the_bonded_atoms_when_clean_eV": 1.03, "moment_of_the_cell_μB": 1.4, "largest_move_of_a_slab_atom_Å": 0.18, "wavenumbers_cm-1": "298i 34 41 44 63 67 88 99 168 188 266 2231", "structure_Å": "Ti1 0.00 0.00 1.33; Br2 3.58 -3.07 2.57; Br3 1.19 1.87 2.50; H4 4.51 -4.00 1.94; Si(s) 1.67 -0.35 -0.72; Ti(s) -0.95 -0.39 -0.93; Ti(s) 1.13 2.08 -0.24; Si(s) -1.53 1.97 0.04; Si(s) 0.72 -2.39 0.10; Ti(s) 3.37 -2.38 -0.30"}}, "run_times": ["a search for a fragment's poses with the learned potential PET-MAD (67 atoms): 393 s on 16 vCPUs (Intel Xeon).", "a search for a step's saddles with the learned potential PET-MAD (68 atoms): 1,344 s on 16 vCPUs (AMD EPYC).", "rev-vdW-DF2 search for a saddle and its ends in our DFT code, with the learned potential PET-MAD choosing the steps (68 atoms): 1,114 s on 16 vCPUs (Intel Xeon).", "rev-vdW-DF2 relaxation of a slab in our DFT code (64 atoms): 52 s on 16 vCPUs (Intel Xeon).", "rev-vdW-DF2 single point on a slab in our DFT code, with a search for lower electronic states, 3 runs (64 to 68 atoms): 60 to 227 s each on 16 vCPUs (AMD EPYC, Intel Xeon).", "r²SCAN+rVV10 single point on a slab in our DFT code, with a search for lower electronic states, 2 runs (64 to 68 atoms): 285 to 346 s each on 16 vCPUs (AMD EPYC, Intel Xeon).", "optB88-vdW single point on a slab in our DFT code, with a search for lower electronic states, 2 runs (64 to 68 atoms): 72 to 199 s each on 16 vCPUs (AMD EPYC, Intel Xeon).", "RPBE single point on a slab in our DFT code, with a search for lower electronic states, 2 runs (64 to 68 atoms): 32 to 127 s each on 16 vCPUs (AMD EPYC, Intel Xeon).", "searches for saddles and their ends with a learned potential, and not DFT (68 atoms): 28 s on one shared H100.", "rev-vdW-DF2 force constants of an adsorbate by finite differences in our DFT code (68 atoms): 322 s on 16 vCPUs (AMD EPYC)."]}